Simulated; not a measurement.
{"formula": "Sc(H2PO4)3", "space_group": "R3c", "property": "phonon spectrum", "method": {"name": "harmonic phonons by finite displacements in r²SCAN", "program": "The DFT code for the forces and phonopy 4.13 for the interpolation, with our own scripts for the force constants and sums", "known_error": "In our tests of r²SCAN on insulators without moments, the highest optical frequency at Γ, without any longitudinal shift, was typically 1.3% from the measured one (91 crystals) and the entropy at 298 K 1.2% (62), with nine in ten within about 6 and 4%, but one soft polar mode was 30% too low."}, "notes": ["The force constants are from frozen waves at 4 distinct wavevectors, on a superlattice that is at least 16 Å across.", "The LO–TO splitting is from Born charges and ε∞ found by perturbation theory with r²SCAN.", "The optical frequencies at Γ are without the shift of the longitudinal modes.", "The sums over the modes are given whether or not the crystal survives to each temperature, and leave out anharmonicity and thermal expansion.", "An instability between the calculated wavevectors could be missed, as could a weak one to a uniform strain.", "The Debye temperature is that of a Debye spectrum with the same mean frequency, and can lie far from the usual one, which rests on the sound waves.", "The dispersion's lines are in the reciprocal axes of the conventional cell, and run from Γ up to the wave that doubles the primitive cell. A point with * is interpolated, which is least sure for the lowest branches, and can make a real mode imaginary. At ζ = 0 the longitudinal modes have their shift for that direction. Only the lowest and the highest modes are listed, and … stands for the rest.", "Wavevectors q are in the reciprocal axes of the conventional cell.", "The remaining notes are on the crystal's structure and ground state.", "The gap in r²SCAN is typically 20 to 30% too narrow, by our tests."], "values": {"has_imaginary_modes": false, "highest_frequency_cm-1": 3508, "optical_frequencies_at_gamma_cm-1": [49, 49, 53, 53, 73, 83, 85, 85, 90, 90, 91, 94, 94, 104, 105, 128, 128, 137, 137, 138, 157, 162, 162, 169, 171, 171, 176, 197, 197, 202, 259, 259, 283, 295, 295, 303, 312, 320, 321, 321, 323, 327, 327, 335, 335, 368, 368, 387, 391, 391, 415, 476, 476, 481, 481, 489, 489, 512, 518, 519, 519, 522, 522, 526, 541, 541, 546, 546, 546, 575, 575, 581, 581, 606, 619, 619, 622, 622, 627, 671, 676, 880, 880, 882, 882, 884, 886, 901, 909, 909, 934, 938, 938, 1117, 1117, 1117, 1132, 1132, 1133, 1139, 1139, 1153, 1153, 1157, 1187, 1187, 1201, 1201, 1209, 1215, 1215, 1233, 1233, 1258, 1259, 1259, 1371, 3380, 3380, 3381, 3425, 3437, 3437, 3443, 3443, 3463, 3483, 3495, 3495], "highest_longitudinal_frequency_at_gamma_cm-1": 3508, "frequencies_at_zone_boundary_cm-1": {"q = (0, 1/2, 1)": [34, 48, 56, 57, 63, 66, 70, 72, 73, 81, 83, 85, 87, 92, 102, 105, 110, 113, 116, 122, 126, 135, 141, 145, 152, 155, 167, 171, 173, 186, 197, 198, 203, 245, 264, 278, 293, 299, 302, 314, 317, 322, 322, 329, 335, 341, 342, 353, 368, 382, 385, 387, 391, 401, 476, 476, 484, 487, 493, 494, 505, 515, 515, 519, 523, 525, 534, 537, 542, 545, 549, 556, 574, 578, 584, 587, 607, 612, 626, 629, 635, 636, 669, 674, 877, 880, 882, 884, 887, 891, 904, 911, 928, 930, 938, 940, 1117, 1123, 1126, 1128, 1132, 1133, 1141, 1144, 1150, 1154, 1164, 1169, 1188, 1190, 1199, 1207, 1222, 1233, 1245, 1249, 1252, 1263, 1318, 1348, 3380, 3396, 3401, 3404, 3416, 3432, 3455, 3458, 3477, 3481, 3495, 3500], "q = (1/2, 0, 1/2)": [50, 50, 55, 55, 58, 58, 68, 68, 78, 78, 87, 87, 89, 89, 100, 100, 107, 107, 119, 119, 144, 144, 151, 151, 160, 160, 170, 170, 185, 185, 206, 206, 216, 216, 230, 230, 305, 305, 314, 314, 320, 320, 327, 327, 336, 336, 355, 355, 372, 372, 383, 383, 403, 403, 476, 476, 485, 485, 493, 493, 509, 509, 516, 516, 524, 524, 538, 538, 545, 545, 550, 550, 575, 575, 586, 586, 610, 610, 628, 628, 637, 637, 672, 672, 880, 880, 882, 882, 889, 889, 904, 904, 931, 931, 941, 941, 1117, 1117, 1128, 1128, 1133, 1133, 1142, 1142, 1156, 1156, 1166, 1166, 1192, 1192, 1205, 1205, 1221, 1221, 1243, 1243, 1258, 1258, 1338, 1338, 3380, 3380, 3405, 3405, 3436, 3436, 3447, 3447, 3476, 3476, 3500, 3500], "q = (0, 0, 3/2)": [55, 55, 55, 55, 68, 68, 68, 68, 74, 74, 100, 100, 102, 102, 102, 102, 105, 105, 112, 112, 112, 112, 139, 139, 177, 177, 177, 177, 182, 182, 216, 216, 219, 219, 219, 219, 313, 313, 313, 313, 320, 320, 332, 332, 332, 332, 351, 351, 379, 379, 379, 379, 402, 402, 480, 480, 480, 480, 493, 493, 516, 516, 522, 522, 522, 522, 536, 536, 541, 541, 541, 541, 579, 579, 579, 579, 620, 620, 620, 620, 620, 620, 674, 674, 881, 881, 881, 881, 885, 885, 924, 924, 924, 924, 925, 925, 1126, 1126, 1126, 1126, 1131, 1131, 1143, 1143, 1143, 1143, 1168, 1168, 1200, 1200, 1200, 1200, 1219, 1219, 1249, 1249, 1249, 1249, 1351, 1351, 3399, 3399, 3399, 3399, 3419, 3419, 3479, 3479, 3479, 3479, 3486, 3486]}, "dispersion_cm-1": {"(ζ, 0, 0)": {"ζ = 0": [0, 0, 0, 49, 50, 53, 53, 73, 83, 85, 85, 90, 90, 91, 94, 94, 104, 105, 128, "…", 3443, 3443, 3463, 3483, 3495, 3508], "ζ = 3/4*": [43, 46, 53, 58, 59, 63, 66, 69, 77, 78, 87, 88, 93, 99, 100, "…", 3461, 3477, 3480, 3494, 3498], "ζ = 3/2": [34, 48, 56, 57, 63, 66, 70, 72, 73, 81, 83, 85, 87, 92, 102, "…", 3458, 3477, 3481, 3495, 3500]}, "(ζ, ζ, 0)": {"ζ = 0": [0, 0, 0, 49, 50, 53, 53, 73, 83, 85, 85, 90, 90, 91, 94, 94, 104, 105, 128, "…", 3443, 3443, 3463, 3483, 3495, 3508], "ζ = 1/3*": [41, 48, 52, 56, 59, 67, 70, 71, 79, 80, 84, 88, 89, 93, 95, "…", 3452, 3476, 3480, 3498, 3499], "ζ = 1/2": [34, 48, 56, 57, 63, 66, 70, 73, 73, 81, 83, 85, 87, 92, 102, "…", 3458, 3477, 3481, 3495, 3500]}, "(0, 0, ζ)": {"ζ = 0": [0, 0, 0, 49, 49, 53, 53, 74, 83, 85, 85, 90, 90, 92, 94, 94, 105, 106, 128, 128, 137, 137, 138, 161, "…", 3437, 3437, 3443, 3443, 3483, 3489, 3495, 3495], "ζ = 3/4*": [39, 39, 50, 50, 56, 56, 63, 78, 79, 82, 82, 89, 94, 94, 98, 98, 105, 117, 117, 117, 126, 126, 129, "…", 3423, 3461, 3461, 3484, 3488, 3490, 3490], "ζ = 3/2": [55, 55, 55, 55, 68, 68, 68, 68, 74, 74, 100, 100, 102, 102, 102, 102, 105, 105, 112, 112, 112, 112, 139, 139, 177, 177, 177, 177, 182, 182, 216, 216, 219, 219, 219, 219, 313, 313, 313, 313, 320, 320, 332, 332, 332, 332, "…", 1351, 1351, 3399, 3399, 3399, 3399, 3419, 3419, 3479, 3479, 3479, 3479, 3486, 3486]}}, "density_of_states": {"bin_width_cm-1": 200, "percent_of_modes": [24, 17, 17, 6, 9, 11, 7, 0, 0, 0, 0, 0, 0, 0, 0, 0, 2, 7]}, "mean_frequency_cm-1": 820, "mean_frequency_by_element_cm-1": {"Sc": 302, "H": 1649, "P": 641, "O": 493}, "debye_temperature_of_the_mean_frequency_K": 1572, "widest_gap_cm-1": 2009, "branch_groups": [{"branches": 36, "range_cm-1": [0, 283], "kinetic_energy_percent": {"O": 78, "P": 15}}, {"branches": 18, "range_cm-1": [293, 421], "kinetic_energy_percent": {"O": 73, "Sc": 19}}, {"branches": 6, "range_cm-1": [476, 495], "kinetic_energy_percent": {"O": 70, "P": 24}}, {"branches": 12, "range_cm-1": [505, 556], "kinetic_energy_percent": {"O": 60, "P": 23, "H": 13}}, {"branches": 4, "range_cm-1": [573, 589], "kinetic_energy_percent": {"H": 84, "O": 11}}, {"branches": 6, "range_cm-1": [605, 643], "kinetic_energy_percent": {"H": 81, "O": 16}}, {"branches": 2, "range_cm-1": [669, 677], "kinetic_energy_percent": {"H": 78, "O": 21}}, {"branches": 6, "range_cm-1": [877, 891], "kinetic_energy_percent": {"O": 74, "P": 22}}, {"branches": 6, "range_cm-1": [901, 942], "kinetic_energy_percent": {"O": 58, "P": 39}}, {"branches": 22, "range_cm-1": [1117, 1263], "kinetic_energy_percent": {"H": 47, "O": 37, "P": 16}}, {"branches": 2, "range_cm-1": [1294, 1371], "kinetic_energy_percent": {"O": 46, "P": 35, "H": 19}}, {"branches": 12, "range_cm-1": [3380, 3508], "kinetic_energy_percent": {"H": 94}}], "zero_point_energy_meV_per_atom": 152.4, "vibrational_free_energy_meV_per_atom": {"50 K": 152, "100 K": 150, "200 K": 143, "298 K": 130, "600 K": 64, "1000 K": -68}, "vibrational_entropy_J_per_K_mol_atoms": {"50 K": 1.7, "100 K": 4.7, "200 K": 10.2, "298 K": 15.0, "600 K": 26.4, "1000 K": 36.7}, "isochoric_heat_capacity_J_per_K_mol_atoms": {"50 K": 3.0, "100 K": 5.9, "200 K": 10.3, "298 K": 13.5, "600 K": 18.8, "1000 K": 21.4}, "isochoric_specific_heat_at_298_K_J_per_g_K": 0.887, "mean_on_site_force_constant_N_per_m": {"Sc": 295, "H": 253, "P": 1078, "O": 441}, "rms_displacement_along_one_axis_at_298_K_Å": {"Sc": 0.083, "H": 0.205, "P": 0.108, "O": 0.155}, "rms_displacement_along_one_axis_at_0_K_Å": {"Sc": 0.042, "H": 0.144, "P": 0.048, "O": 0.073}, "rms_displacement_by_axis_at_298_K_Å": {"Sc": {"c": 0.078, "perpendicular to c": 0.086}, "H": {"c": 0.181, "perpendicular to c": 0.216}, "P": {"c": 0.105, "perpendicular to c": 0.109}, "O": {"c": 0.144, "perpendicular to c": 0.161}}}, "structure": {"cell": {"a": 8.3, "c": 26.02}, "sites": [["Sc", "6a", 0, 0, -0.0006], ["H", "18b", -0.0162, 0.4967, 0.019], ["H", "18b", 0.0526, 0.2615, 0.7622], ["P", "18b", 0.0105, 0.3314, 0.5836], ["O", "18b", 0.0327, 0.5022, 0.9498], ["O", "18b", 0.0541, 0.2285, 0.544], ["O", "18b", 0.1604, 0.4371, 0.622], ["O", "18b", 0.1798, 0.3813, 0.8889]], "relaxed_in": "r²SCAN", "starting_structure": "a calculated one from the Materials Project"}, "ground_state": {"method": "r²SCAN", "program": "dft", "energy_above_hull_meV_per_atom": 0, "magnetic_order": "none"}, "notes_on_the_results": {"notes": ["The zone's boundary is listed only where a wave doubles the cell. The softest mode there has 79% of its kinetic energy on O and 18% on P."]}, "run_times": {"this_property": ["r²SCAN single point (44 atoms, 32 k-points): 28 s on 4 vCPUs (AMD EPYC).", "r²SCAN single point, 198 runs: from 8 s (44 atoms, 32 k-points) to 40 s (88 atoms, 16 k-points) on 16 vCPUs, summing to 78 min.", "r²SCAN DFPT permittivity and Born charges with their ground state (44 atoms, 25 k-points, further k-points of its own for the field's response): 26 s on 16 vCPUs (AMD EPYC).", "phonopy, phonon spectrum and thermal properties from given force constants (44 atoms): 13 s on 4 vCPUs (AMD EPYC).", "phonopy, phonon density of states from given force constants (44 atoms): 6 s on 4 vCPUs (AMD EPYC).", "phonopy, phonon dispersion from given force constants (44 atoms): 2 s on 4 vCPUs (AMD EPYC).", "Together these used 21 vCPU-hours."]}}